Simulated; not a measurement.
{"formula": "Li2Ba3PaO6", "space_group": "P-3m1", "property": "plasma frequency and Fermi velocity", "method": {"name": "r²SCAN", "program": "The DFT code and BoltzTraP2 26.3.1", "known_error": "In our tests on 28 metals, its plasma frequencies missed the measured ones by 13% in the median and were mostly too high, most of all in the magnets Fe and FeSn, at 1.7 and 2.6 times the measured."}, "notes": ["BoltzTraP2 interpolated the bands from 303 irreducible k-points. The sums over the Fermi surface are at 300 K, without spin–orbit coupling. The plasma frequency is Drude's, unscreened. All electrons are taken to have one mean free path λ, which isn't calculated. Correlations that make electrons heavier are left out.", "In reality an actinide's 5f bands are much changed by spin–orbit coupling and by correlation, which are left out, so these figures are only a rough guide wherever those bands reach the Fermi level.", "The remaining notes are on the crystal's structure and ground state.", "Few compounds of Pa have been made, so a missing competing phase is likelier than usual."], "caution": "Some of these results are doubtful; see the notes after them.", "structure": {"cell": {"a": 6.054, "c": 7.128}, "sites": [["Li", "2d", "1/3", "2/3", 0.2245], ["Ba", "1a", 0, 0, 0], ["Ba", "2d", "1/3", "2/3", 0.639], ["Pa", "1b", 0, 0, 0.5], ["O", "6i", 0.1664, 0.8336, 0.3184]], "relaxed_in": "r²SCAN", "starting_structure": "a calculated one from the Alexandria database"}, "values": {"plasma_frequency_eV": 1.83, "rms_fermi_velocity_1e5_m_per_s": 4.26, "resistivity_times_mean_free_path_1e-16_ohm_m2": 62.0, "lowest_plasma_frequency_eV": 0.07, "highest_plasma_frequency_eV": 2.24, "resistivity_times_mean_free_path_along_best_axis_1e-16_ohm_m2": 41.4, "resistivity_times_mean_free_path_along_worst_axis_1e-16_ohm_m2": null}, "ground_state": {"method": "r²SCAN", "program": "dft", "energy_above_hull_meV_per_atom": 52, "magnetic_order": "none"}, "notes_on_the_results": {"notes": ["The plasma frequency is 2.24 eV in the ab plane and 0.07 along c, with a root mean square of 1.83. On their own k-mesh, these sums have 0.13 states per eV and atom at the Fermi level.", "The resistivity times λ is 41.4 × 10⁻¹⁶ Ω m² in the ab plane and 43000 along c, with a harmonic mean of 62.0. A product of over 999 isn't given as a value, since it is only rough, and the k-mesh's noise can make it far too low.", "A plasma frequency under 0.2 eV may be mostly the k-mesh's noise.", "The remaining notes are on the crystal's structure and ground state.", "The ground state's Fermi level lies about 0.8 eV above a gap of about 1.8 eV, with 1 electron between them for every 12 atoms. r²SCAN puts the filled 5f levels of protactinium too high and the empty ones too low, which can close a gap. Such salts are usually insulators, so the real crystal may well have a gap."]}, "run_times": {"this_property": ["r²SCAN single point with band energies, 5 runs (12 atoms, 243 k-points): from 6 s (bands at 101 k-points) to 28 s (bands at 320 k-points) on 16 vCPUs, summing to 67 s.", "BoltzTraP2, band interpolation and Boltzmann transport, 3 runs (12 atoms, 2 bands): from 2 s (55 irreducible k-points) to 4 s (303 irreducible k-points) on 4 vCPUs (Intel Xeon), summing to 8 s.", "Together these used 18 vCPU-minutes."]}}